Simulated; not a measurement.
{"capacitor": "A film of polar (Pca2₁) Hf₀.₅Zr₀.₅O₂ (111), 6 cation planes thick, at the polar bulk's lattice, between Pt(111) electrodes, with La in place of all the outermost cations and 1/2 O removed for each outermost cation at the top face", "model": "It's a periodic stack at 0 K, which starts as one domain with abrupt, coherent interfaces, though the search may move their outermost anions. One slab of the electrode joins the film's top to the next image's bottom, which shorts the capacitor. The cell's area is 45.3 Å², each plane has 4 of the film's cations, and the electrodes are strained onto it. The alloy is one ordered arrangement, with the same composition in every layer, so its gap can differ from a random alloy's. Unless a change is named, the film starts stoichiometric, with each face ending in a whole plane of O, one for each outermost cation. Its polar axis is at about 55° to its normal. Polarisation is counted from the cubic fluorite's, with every O kept between its two planes of cations.", "method": "Plane-wave PAW DFT in VASP 6.6.1 at 520 eV, with 4 irreducible k-points, Gaussian smearing of 0.15 eV and no spin. For each face the learned potential PET-MAD proposed structures, from a basin-hopping search of the registry and the outermost atoms' places, at one orientation of the electrode. Where it found several low ones, they were ranked by three DFT steps each, in a film of 4 cation planes whose middle was held as in the bulk. The whole stack's atoms and its third cell vector were then relaxed in r²SCAN+rVV10, with PET-MAD proposing the steps. Every other method is a single point on that structure. A barrier is the distance from the Fermi level to the film's band edge, extrapolated to its outermost cations along the straight line of the electrostatic potential at its middle's atoms, whose slope is the field. In a polar (001) fluorite that line is fitted with a tail from each face, which falls to 31% a plane, so its field is the one that the middle would have without the faces' distortions. r²SCAN+rVV10's edges are those of a crystal that repeats the film's middle, on a Γ-centred mesh and without spin–orbit coupling. Each other method's edges are those, moved by its difference from r²SCAN+rVV10 in the bulk. r²SCAN+rVV10, PBEsol, LDA and RPBE, whose gaps are too small, are each self-consistent in the whole stack. The values with HSE06's edges keep r²SCAN+rVV10's potential and Fermi level in the stack. The polarisation is the Berry phase of the crystal that repeats the middle, and the displacement field adds the electrons' response to the film's field, by PBEsol's optical permittivity. A layer's offset is null where it lacks a fifth or more of the bulk's anions. A contact is a pair within 1.2 times the sum of its covalent radii, and isn't a bond where anions lie between two metals.", "known_errors": "These ideal interfaces miss our marks against measured ones, which are rough, oxidised and full of defects. Our 52 barriers with HSE06's edges are a mean of 0.6 eV (28%) off, counting three that we couldn't calculate as wholly wrong, and their changes between electrodes 0.47 eV (94%), with 71% of signs right. In GaN the Fermi level always came out too near the valence band, by up to 1.2 eV. In our own tests, HSE06 in the whole stack differed from its edges alone by a mean of 0.15 eV, and by up to 0.7 (25%). An electrode twice as thick moved two stacks' barriers by up to 0.07 eV (3%), and Quantum ESPRESSO matched VASP's PBEsol barriers to a mean of 0.01 eV (under 1%). The barriers' changes on switching also miss our mark. Eight are a mean of 0.7 eV (130%) from measured ones, which is worse than guessing no change. SrRuO₃'s screening length on BaTiO₃ is 2.1 and 3.4 times two measured ones. An electrode twice as thick moved two stacks' changes by 0.05 eV (14 and 10%). The four built-in voltages that we checked against measurements were a mean of 1.3 V (about 190%) off, and two had the wrong sign. These energies have no measured values to be checked against. Faces of nearly the same energy can have very different barriers, and the search can miss a lower one. Between HfO₂, Hf₀.₅Zr₀.₅O₂ and ZrO₂ on one electrode, beyond the usual shift between those films, 30% of the barriers differed by over 0.25 eV (14% of their mean), and the worst by 2.5 eV, which can reverse the change on switching. So such a difference may come from the face that was found, and not from the film or electrode.", "numerical_checks": {"polarised_upwards": "The relaxation took 5 DFT points, and left a largest force of 0.027 eV/Å. A single point with spin ended with no moment over 0.05 µB. A finer k-mesh moves PBEsol's barriers by up to 0.021 eV (0.5% of its gap), and the voltage across the film from 0.521 to 0.535 V (by 3%).", "polarised_downwards": "The relaxation took 5 DFT points, and left a largest force of 0.018 eV/Å. A single point with spin ended with no moment over 0.05 µB. A finer k-mesh moves PBEsol's barriers by up to 0.015 eV (0.4% of its gap), and the voltage across the film from 0.973 to 0.966 V (by 1%)."}, "doubts": ["Some of these results are doubtful; see the notes after them."], "the_film's_bulk": {"lattice": "stress-free", "atoms_in_its_cell": 12, "that_cell's_r²SCAN+rVV10_edges_A": [5.245, 5.035, 5.057], "angles_deg": [90.0, 90.0, 90.0], "gaps_eV": {"r²SCAN+rVV10": 4.59, "PBEsol": 4.03, "LDA": 3.97, "RPBE": 4.14, "TASK": 5.33, "HSE06": 5.75}, "the_polar_phase's_r²SCAN+rVV10_polarisation_across_the_film_uC_per_cm2": 31.9, "its_PBEsol_optical_permittivity": 5.31}, "the_electrodes": {"crystal": "fcc Pt", "face": "Pt(111)", "r²SCAN+rVV10_bulk_a_b_c_A": [3.935, 3.935, 3.935], "principal_strains_to_fit_the_film_percent": [-0.5, -3.1], "atomic_planes": 5, "atoms_in_its_first_plane": {"Pt": 7}}, "on_switching": {"about": "Each polarity has its own lowest interfaces, so these include any change in their bonding or registry, which a real electrode may not follow. The effective screening length is ε₀ times the barrier's change over the displacement field's, and is negative where that bonding outweighs the imperfect screening.", "the_bottom_electrode": {"electron_barrier_with_the_polarisation_pointing_away_less_towards_it_eV": {"r²SCAN+rVV10": 0.1, "PBEsol": 0.1, "LDA": 0.1, "RPBE": 0.1, "the_methods_agree_in_sign": "yes", "PBEsol_on_a_finer_k-mesh": 0.09}, "r²SCAN+rVV10_effective_screening_length_A": 0.014}, "the_top_electrode": {"electron_barrier_with_the_polarisation_pointing_away_less_towards_it_eV": {"r²SCAN+rVV10": 0.38, "PBEsol": 0.35, "LDA": 0.36, "RPBE": 0.36, "the_methods_agree_in_sign": "yes", "PBEsol_on_a_finer_k-mesh": 0.34}, "r²SCAN+rVV10_effective_screening_length_A": 0.058}, "built-in_voltage_as_the_top's_electron_barrier_less_the_bottom's_interpolated_to_no_displacement_field_V": {"r²SCAN+rVV10": 0.86, "PBEsol": 0.83, "LDA": 0.81, "RPBE": 0.84, "the_methods_agree_in_sign": "yes"}, "mean_of_the_two_electron_barriers_upwards_less_downwards_eV": {"r²SCAN+rVV10": -0.14, "PBEsol": -0.13, "LDA": -0.13, "RPBE": -0.13, "the_methods_agree_in_sign": "yes"}, "energy_polarised_upwards_less_downwards_J_per_m2": {"r²SCAN+rVV10": -0.09, "PBEsol": 0.0, "LDA": 0.03, "RPBE": -0.18, "the_methods_agree_in_sign": "too close to tell", "PBEsol_on_a_finer_k-mesh": 0.02}, "r²SCAN+rVV10_voltage_on_the_top_electrode_that_would_make_both_equally_stable_to_first_order_V": 0.15}, "what_the_change_does": {"about": "These are against the same capacitor with no change. The changed face was searched afresh, so they include any change in its reconstruction or registry, which can outweigh a small change's own effect.", "without_the_change": "It stays polar, with 100% of the bulk's polarisation across its middle.", "polarised_upwards": {"outcome": "It stays polar, with 119% of the bulk's polarisation across its middle.", "shift_of_the_top's_electron_barrier_eV": {"r²SCAN+rVV10": 0.56, "PBEsol": 0.55, "LDA": 0.54, "RPBE": 0.56, "the_methods_agree_in_sign": "yes"}}, "polarised_downwards": {"outcome": "It stays polar, with 68% of the bulk's polarisation across its middle.", "shift_of_the_top's_electron_barrier_eV": {"r²SCAN+rVV10": 0.96, "PBEsol": 0.92, "LDA": 0.91, "RPBE": 0.93, "the_methods_agree_in_sign": "yes"}}}, "polarised_upwards": {"outcome": "It stays polar, with 119% of the bulk's polarisation across its middle.", "between_the_outermost_cation_planes_A": 15.02, "barriers_at_the_bottom_and_top_eV": {"HSE06's edges on r²SCAN+rVV10's line-up": {"for_electrons": [2.85, 3.39], "for_holes": [2.85, 2.32]}, "r²SCAN+rVV10": {"for_electrons": [2.43, 2.97], "for_holes": [2.12, 1.58]}, "PBEsol": {"for_electrons": [2.14, 2.66], "for_holes": [1.84, 1.32]}, "LDA": {"for_electrons": [2.08, 2.59], "for_holes": [1.85, 1.34]}, "RPBE": {"for_electrons": [2.19, 2.72], "for_holes": [1.9, 1.37]}, "PBEsol_on_a_finer_k-mesh": {"for_electrons": [2.14, 2.68], "for_holes": [1.84, 1.3]}}, "upward_field_in_the_film_MV_per_cm": {"r²SCAN+rVV10": 3.6, "PBEsol": 3.5, "LDA": 3.3, "RPBE": 3.5}, "r²SCAN+rVV10_in_the_middle": {"upward_polarisation_of_its_structure_at_no_field_uC_per_cm2": 38.1, "upward_displacement_field_uC_per_cm2": 39.8, "strain_across_the_film_percent": 0.1}, "r²SCAN+rVV10_cation_planes_from_the_bottom": {"height_A": [0.0, 2.94, 5.89, 8.85, 11.81, 15.02], "cations'_offset_above_their_layer's_anions_A": [0.14, 0.19, 0.19, 0.18, 0.2, null], "that_offset_in_the_bulk_A": [0.17, 0.17, 0.17, 0.17, 0.17, 0.17], "states_at_the_Fermi_level_per_eV_and_cation": [0.03, 0.002, 0.00011, 9.3e-05, 0.001, 0.043], "cations'_mean_Bader_charge_e": [2.63, 2.67, 2.67, 2.67, 2.67, 1.99]}, "r²SCAN+rVV10_interfaces": {"bottom": {"outermost_cations_to_the_electrode's_first_plane_A": 3.02, "that_plane's_buckling_A": 0.18, "outermost_non-metals'_heights_beyond_those_cations_A": {"O": [0.49, 0.8, 0.91, 1.1]}, "contacts_from_the_film_to_the_electrode": [{"pair": "O–Pt", "per_nm2": 6.6, "shortest_and_mean_A": [2.01, 2.09]}, {"pair": "Hf–Pt", "per_nm2": 15.5, "shortest_and_mean_A": [3.04, 3.49]}, {"pair": "Zr–Pt", "per_nm2": 11.0, "shortest_and_mean_A": [3.14, 3.42]}], "Bader_charge_of_the_electrode's_nearer_half_e_per_nm2": 0.58, "outermost_non-metals'_mean_Bader_charges_e": {"O": -1.2}, "search": "Of 192 structures relaxed on PET-MAD, no other was distinct and low enough to try in DFT."}, "top": {"outermost_cations_to_the_electrode's_first_plane_A": 2.96, "that_plane's_buckling_A": 0.38, "outermost_non-metals'_heights_beyond_those_cations_A": {"O": [0.95, 1.0]}, "contacts_from_the_film_to_the_electrode": [{"pair": "O–Pt", "per_nm2": 4.4, "shortest_and_mean_A": [2.05, 2.07]}, {"pair": "La–Pt", "per_nm2": 42.0, "shortest_and_mean_A": [2.94, 3.61]}], "Bader_charge_of_the_electrode's_nearer_half_e_per_nm2": -2.12, "outermost_non-metals'_mean_Bader_charges_e": {"O": -1.17}, "search": "PET-MAD relaxed 192 structures, and DFT tried 4. In J/m² over the chosen one they had 0.00, 0.25, 0.06, 0.26 in r²SCAN+rVV10, roughly, and 0.00, 0.22, 0.22, 0.26 on PET-MAD."}}, "r²SCAN+rVV10_structure": {"formula": "O46Hf10Zr10La4Pt35", "cell_A": [[-3.486, 6.227, 0.0], [-7.27, 0.0, 0.0], [-0.753, -1.579, 30.582]], "only_these_atoms_are_printed": "those from 0.7 Å inside the outermost cations' planes to 3.7 Å outside", "atoms_x_y_z_A": "Pt -8.16 4.31 -3.11; Pt -10.17 6.13 -3.10; Pt -6.09 2.54 -3.03; Pt -5.55 5.19 -3.02; Pt -1.48 1.61 -2.98; Pt -4.09 0.74 -2.98; Pt -3.50 3.42 -2.93; O -8.12 4.26 -1.10; O -1.29 1.36 -0.91; O -3.55 3.90 -0.80; O -5.84 0.91 -0.49; O -5.72 5.05 -0.30; Hf -3.76 5.94 -0.18; Zr -7.59 5.95 0.00; Zr -5.40 2.92 0.01; Hf -1.89 2.98 0.17; O -3.63 1.74 0.53; La -3.20 4.27 14.80; La -1.71 1.06 14.91; La -6.89 4.05 15.08; La -5.23 1.10 15.30; O -7.25 0.03 15.97; O -4.86 3.30 16.02; Pt -6.57 5.43 17.85; Pt -2.48 1.85 17.86; Pt -9.11 4.49 17.91; Pt -7.16 2.72 18.01; Pt -0.42 0.06 18.01; Pt -4.54 3.61 18.02; Pt -5.06 0.93 18.22"}}, "polarised_downwards": {"outcome": "It stays polar, with 68% of the bulk's polarisation across its middle.", "between_the_outermost_cation_planes_A": 15.02, "barriers_at_the_bottom_and_top_eV": {"HSE06's edges on r²SCAN+rVV10's line-up": {"for_electrons": [2.76, 3.77], "for_holes": [2.89, 1.87]}, "r²SCAN+rVV10": {"for_electrons": [2.34, 3.35], "for_holes": [2.15, 1.14]}, "PBEsol": {"for_electrons": [2.04, 3.01], "for_holes": [1.89, 0.91]}, "LDA": {"for_electrons": [1.99, 2.95], "for_holes": [1.89, 0.92]}, "RPBE": {"for_electrons": [2.1, 3.08], "for_holes": [1.94, 0.96]}, "PBEsol_on_a_finer_k-mesh": {"for_electrons": [2.05, 3.02], "for_holes": [1.87, 0.9]}}, "upward_field_in_the_film_MV_per_cm": {"r²SCAN+rVV10": 6.8, "PBEsol": 6.5, "LDA": 6.4, "RPBE": 6.5}, "r²SCAN+rVV10_in_the_middle": {"upward_polarisation_of_its_structure_at_no_field_uC_per_cm2": -21.8, "upward_displacement_field_uC_per_cm2": -18.6, "strain_across_the_film_percent": 0.0}, "r²SCAN+rVV10_cation_planes_from_the_bottom": {"height_A": [0.0, 2.93, 5.89, 8.85, 11.8, 15.02], "cations'_offset_above_their_layer's_anions_A": [-0.19, -0.13, -0.13, -0.13, -0.12, null], "that_offset_in_the_bulk_A": [-0.17, -0.17, -0.17, -0.17, -0.17, -0.17], "states_at_the_Fermi_level_per_eV_and_cation": [0.034, 0.0025, 0.00015, 6e-05, 0.00098, 0.035], "nearest_phase_of_each_layer": ["polar downwards, but distorted", "polar downwards", "polar downwards", "polar downwards", "polar downwards", null], "cations'_mean_Bader_charge_e": [2.59, 2.67, 2.67, 2.67, 2.67, 2.01]}, "r²SCAN+rVV10_interfaces": {"bottom": {"outermost_cations_to_the_electrode's_first_plane_A": 2.79, "that_plane's_buckling_A": 0.31, "outermost_non-metals'_heights_beyond_those_cations_A": {"O": [-0.2, 0.61, 0.81, 0.85]}, "contacts_from_the_film_to_the_electrode": [{"pair": "O–Pt", "per_nm2": 6.6, "shortest_and_mean_A": [2.05, 2.12]}, {"pair": "Hf–Pt", "per_nm2": 13.3, "shortest_and_mean_A": [2.87, 3.29]}, {"pair": "Zr–Pt", "per_nm2": 15.5, "shortest_and_mean_A": [2.9, 3.35]}], "Bader_charge_of_the_electrode's_nearer_half_e_per_nm2": -1.39, "outermost_non-metals'_mean_Bader_charges_e": {"O": -1.22}, "search": "PET-MAD relaxed 192 structures, and DFT tried 3. In J/m² over the chosen one they had 0.00, 0.00, 0.25 in r²SCAN+rVV10, roughly, and -0.01, 0.00, 0.18 on PET-MAD."}, "top": {"outermost_cations_to_the_electrode's_first_plane_A": 3.12, "that_plane's_buckling_A": 0.32, "outermost_non-metals'_heights_beyond_those_cations_A": {"O": [1.1, 1.1]}, "contacts_from_the_film_to_the_electrode": [{"pair": "O–Pt", "per_nm2": 6.6, "shortest_and_mean_A": [2.02, 2.06]}, {"pair": "La–Pt", "per_nm2": 35.3, "shortest_and_mean_A": [3.04, 3.68]}], "the_film_is_reconstructed_here": "Its atoms under the outermost cations lie up to 1.3 Å from the bulk's sites.", "Bader_charge_of_the_electrode's_nearer_half_e_per_nm2": -0.29, "outermost_non-metals'_mean_Bader_charges_e": {"O": -1.15}, "search": "PET-MAD relaxed 192 structures, and DFT tried 4. In J/m² over the chosen one they had 0.02, 0.09, 0.00, 0.40 in r²SCAN+rVV10, roughly, and -0.04, -0.00, 0.00, 0.26 on PET-MAD."}}, "r²SCAN+rVV10_structure": {"formula": "O46La4Hf10Zr10Pt35", "cell_A": [[-3.486, 6.227, 0.0], [-7.27, 0.0, 0.0], [1.33, -1.8, 30.389]], "only_these_atoms_are_printed": "those from 0.7 Å inside the outermost cations' planes to 3.7 Å outside", "atoms_x_y_z_A": "Pt -5.54 3.04 -2.89; Pt -8.20 2.16 -2.86; Pt -6.13 0.39 -2.86; Pt -7.62 4.86 -2.85; Pt -2.95 3.95 -2.75; Pt -4.97 5.78 -2.72; Pt -3.53 1.31 -2.58; O -5.75 2.91 -0.85; O -7.83 4.65 -0.81; O -4.27 6.15 -0.61; Zr -9.73 5.01 -0.07; Hf -5.92 4.92 -0.04; Zr -7.57 2.01 -0.03; Hf -4.07 2.02 0.15; O -2.16 2.77 0.20; O -5.77 0.81 0.56; La -5.65 2.83 14.85; La -1.84 2.92 14.86; La -3.76 5.76 15.04; La -7.29 6.18 15.31; O -6.00 0.86 16.01; O -5.58 4.76 16.11; O -3.62 2.23 16.12; Pt -8.22 3.19 17.99; Pt -6.20 1.37 18.03; Pt -5.63 4.09 18.07; Pt -3.56 2.30 18.14; Pt -2.95 4.94 18.18; Pt -1.51 0.53 18.21; Pt -7.63 5.82 18.31"}}, "notes_on_the_results": {"doubts": ["With the film polarised upwards, the bottom electrode's planes 1 and 2, counted from the film, slid over the next by up to 0.7 Å, out of its crystal's stacking.", "With the film polarised upwards, the top electrode's plane 2, counted from the film, slid over the next by 0.5 Å, out of its crystal's stacking.", "In the capacitor that it's compared with, the bottom electrode's planes 1 and 2, counted from the film, slid over the next by up to 0.7 Å, out of its crystal's stacking.", "In the capacitor that it's compared with, the top electrode's planes 1 and 2, counted from the film, slid over the next by up to 0.7 Å, out of its crystal's stacking."]}, "run_times": ["r²SCAN+rVV10 relaxation of the film's bulk crystal in VASP (12 atoms): 830 s on 32 vCPUs (AMD EPYC).", "r²SCAN+rVV10, PBEsol, LDA, RPBE, TASK band edges of the film's bulk crystal in VASP (12 atoms): 117 s on 32 vCPUs (AMD EPYC).", "HSE06 band edges of the film's bulk crystal in VASP (12 atoms): 3,415 s on 32 vCPUs (AMD EPYC).", "r²SCAN+rVV10 Berry phases and PBEsol optical permittivity of the film's bulk crystal in VASP (12 atoms): 938 s on 32 vCPUs (AMD EPYC).", "r²SCAN+rVV10 relaxation of an electrode's bulk crystal in VASP (4 atoms): 309 s on 16 vCPUs (AMD EPYC).", "search for an interface's structure with the learned potential PET-MAD, 4 runs (69 to 71 atoms): 346 to 453 s each on 32 vCPUs (AMD EPYC, Intel Xeon).", "first relaxation of a capacitor with the learned potential PET-MAD, 14 runs (81 to 107 atoms): 16 to 35 s each on 8 vCPUs (AMD EPYC).", "r²SCAN+rVV10 relaxation of a capacitor in VASP, with steps from PET-MAD, 15 runs (81 to 107 atoms): 1,013 to 4,377 s each on 32 vCPUs (AMD EPYC, Intel Xeon).", "r²SCAN+rVV10 single point of a capacitor in VASP, with Bader charges by critic2, 3 runs (105 to 107 atoms): 837 to 1,223 s each on 32 vCPUs (AMD EPYC).", "PBEsol, LDA, RPBE single points of a capacitor in VASP, 3 runs (105 to 107 atoms): 755 to 1,374 s each on 32 vCPUs (AMD EPYC, Intel Xeon).", "PBEsol single point of a capacitor in VASP, 3 runs (105 to 107 atoms): 784 to 1,084 s each on 32 vCPUs (AMD EPYC, Intel Xeon).", "r²SCAN+rVV10 single point of a capacitor with spin in VASP, 3 runs (105 to 107 atoms): 2,291 to 2,726 s each on 32 vCPUs (AMD EPYC, Intel Xeon).", "single points of a capacitor in VASP, with no result, 2 runs: 1,848 to 1,874 s each on 32 vCPUs (AMD EPYC).", "r²SCAN+rVV10 band edges and Berry phase of a crystal that repeats the film's middle in VASP, 3 runs (12 atoms): 78 to 92 s each on 32 vCPUs (AMD EPYC, Intel Xeon).", "TASK single point of a capacitor in VASP (107 atoms): 1,055 s on 32 vCPUs (AMD EPYC)."]}